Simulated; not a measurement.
{"formula": "Ho2YbSe4", "space_group": "Pnma", "property": "Bader charges", "method": {"name": "r²SCAN+rVV10, with Bader's analysis of the density", "program": "our DFT code", "known_error": "In our tests on ten compounds of lanthanides with 4f in the core, our DFT code's charge on the lanthanide was 0.03 to 0.08 e higher than VASP's, and no other element's differed by more."}, "notes": ["Sites are numbered by element in the order of the structure's list, and are given only where an element's atoms differ by 0.05 e or more.", "A Bader charge is not an oxidation state: in a salt it's usually smaller, and in an alloy it also counts how the atoms share the space.", "Our own script averages the atoms' charges, and gives any maximum of the density on a bond between two like atoms of a non-metal or metalloid to those atoms.", "Electrons between the atoms, as in an electride, count as an atom's unless the density has a maximum there.", "The values leave out spin–orbit coupling.", "The remaining notes are on the crystal's structure and ground state.", "Ho is calculated as trivalent, with its 4f electrons held in the core, so their moment and levels are left out. Its PAW file is pslibrary's, regenerated with an added f projector that was set by agreement with VASP.", "r²SCAN binds trivalent Yb too weakly, by about 0.6 eV for each Yb atom beyond its usual error, and divalent YbCl₂ by 0.4, in our tests against measurement.", "The ground state's values with spin–orbit coupling are our DFT code's without it, plus the changes that VASP finds in r²SCAN, since our DFT code can't add it with our PAW files that hold 4f electrons in the core."], "caution": "The crystal's structure or ground state is in some doubt; see the notes after the results.", "structure": {"cell": {"a": 13.306, "b": 3.986, "c": 13.531}, "sites": [["Ho", "4c", 0.108, 0.25, 0.0797], ["Ho", "4c", 0.1477, 0.25, 0.6998], ["Yb", "4c", 0.3692, 0.25, 0.9151], ["Se", "4c", 0.0346, 0.25, 0.8792], ["Se", "4c", 0.2144, 0.25, 0.2632], ["Se", "4c", 0.2552, 0.25, 0.5199], ["Se", "4c", 0.4719, 0.25, 0.1138]], "relaxed_in": "r²SCAN+rVV10", "starting_structure": "a calculated one from the Materials Project"}, "values": {"mean_charges_e": {"Ho": 1.87, "Yb": 1.56, "Se": -1.33}, "charges_of_unlike_sites_e": {"Se1": -1.29, "Se2": -1.33, "Se3": -1.33, "Se4": -1.34}, "mean_basin_volumes_Å3": {"Ho": 15.9, "Yb": 16.8, "Se": 32.7}}, "ground_state": {"method": "r²SCAN+rVV10", "program": "our DFT code", "energy_above_hull_meV_per_atom": 0, "magnetic_order_without_the_4f_moments_of_Ho": "none"}, "notes_on_the_results": {"notes": ["The remaining notes are on the crystal's structure and ground state.", "r²SCAN puts ytterbium's filled 4f states too high, which often closes a gap. In that functional the crystal's electrons nearly fill whole bands, so the real one may well be a semiconductor.", "Spin–orbit coupling takes the ground state's density of states at the Fermi level from 0.36 to 0.71 per eV per atom. So large a change may come from a sharp peak, and is then unreliable."]}, "run_times": {"this_property": ["Our DFT code, r²SCAN+rVV10 single point with Bader charges (28 atoms, 126 k-points): 1.8 min on 16 vCPUs (Intel Xeon)."]}}